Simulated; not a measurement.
{"formula": "EuRe2O8", "space_group": "P-3m1", "property": "one free layer's structure and bands, and the energy to peel it off the crystal", "method": {"name": "r²SCAN+rVV10, with HSE06 for the gap that is marked so", "program": "our DFT code", "known_error": "Layers with moments or a Hubbard U are all but untested against measurement, and in our tests of r²SCAN+rVV10 on others its exfoliation energies lay within the wide scatter of measurements for three crystals and 35% under the one measurement for a fourth, the gaps of 11 monolayers were on average a fifth narrower than tunnelling spectra give on a substrate (which itself narrows them), and the ionisation energies of three dichalcogenides were within 0.15 eV of the usual values on a substrate, so that with the narrow gaps their affinities came out 0.4 to 0.6 eV too large, while wide-gap BN's ionisation energy was 1.5 eV too small. Those tests were all without HSE06."}, "notes": ["Energies are for each Å² that the layer has in the crystal.", "The layer's other figures leave out spin–orbit coupling.", "The free layer keeps the order of spins that it has within the crystal, and no other was tried.", "The shortest contact between the crystal's layers is O–O.", "The layer was relaxed with about 14 Å of vacuum between its images, keeping its symmetry, and wasn't tested for distortions or unstable vibrations. Its cell is converged to about 0.3% by its stress, with any steps made between relaxations in fixed cells.", "The space group and the ground state are the bulk crystal's, as are the sizes of the errors in the later notes, though their warnings about the method hold for the layer too.", "The remaining notes are on the crystal's structure and ground state.", "r²SCAN can make the volume of a compound of divalent Eu 5% too small.", "r²SCAN puts europium's filled 4f states too high, so the real gap may be much wider than r²SCAN's.", "r²SCAN+rVV10 can choose the wrong magnetic order, or give one to a crystal that really has none."], "caution": "Some of these results are doubtful; see the notes after them.", "structure": {"free_layer": {"layer_group_in_its_standard_setting": "p-3m1", "cell": {"a": 6.367, "b": 6.367, "gamma": 120.0}, "columns": ["element", "x", "y", "height_Å", "moment_within_its_sphere_μB"], "atoms": [["Eu", 0.0, 0.0, 0.0, 6.54], ["Re", 0.3333, 0.6667, -1.874, 0.04], ["Re", 0.6667, 0.3333, 1.874, 0.04], ["O", 0.3333, 0.6667, -3.57, 0.01], ["O", 0.1841, 0.3682, -1.294, -0.01], ["O", 0.1841, 0.8159, -1.294, -0.01], ["O", 0.6318, 0.8159, -1.294, -0.01], ["O", 0.3682, 0.1841, 1.294, -0.01], ["O", 0.8159, 0.1841, 1.294, -0.01], ["O", 0.8159, 0.6318, 1.294, -0.01], ["O", 0.6667, 0.3333, 3.57, 0.01]], "relaxed_in": "r²SCAN+rVV10"}, "bulk_crystal": {"cell": {"a": 6.465, "c": 4.835}, "sites": [["Eu", "1a", 0, 0, 0], ["Re", "2d", "1/3", "2/3", 0.3632], ["O", "2d", "1/3", "2/3", 0.7175], ["O", "6i", 0.1852, 0.8148, 0.2553]], "relaxed_in": "r²SCAN+rVV10", "starting_structure": "a calculated one from the Materials Project"}}, "values": {"exfoliation_energy_meV_per_Å2": 26.5, "exfoliation_energy_meV_per_atom": 87, "layer_band_gap_eV": 0.28, "layer_gap_is_direct": null, "layer_least_direct_gap_within_one_spin_eV": 0.31, "layer_least_direct_gap_at": "Γ", "layer_band_gap_hse06_eV": 1.29, "layer_band_gap_with_spin_orbit_eV": 0.08, "layer_ionisation_energy_eV": 4.86, "layer_electron_affinity_eV": 4.58, "layer_magnetic_order": "ferromagnetic", "layer_net_moment_μB_per_formula_unit": 7.0, "layer_thickness_between_outermost_nuclei_Å": 7.14, "layer_strain_when_freed_percent": -1.5, "layer_spacing_in_the_crystal_Å": 4.83, "shortest_contact_between_layers_Å": 3.08}, "ground_state": {"method": "r²SCAN+rVV10", "program": "our DFT code", "energy_above_hull_meV_per_atom": 2, "magnetic_order": "ferromagnetic", "kind_of_order_is_decided_in_this_method": false}, "notes_on_the_results": {"notes": ["The layer's gap comes out indirect, with its valence top at M and its conduction bottom at Γ, but by under 0.1 eV, too little for the method to settle.", "In HSE06, by our DFT code, at the same positions and without spin–orbit coupling, the layer's gap is 1.29 eV. With divalent europium this gap depends on the code: VASP's is usually about 0.3 eV narrower than our DFT code's. The crystal's gap in HSE06 is 1.05 eV.", "In our DFT code's r²SCAN+rVV10, the layer's gap is 0.08 eV with spin–orbit coupling and 0.28 eV without. The gaps alone don't show whether it has inverted the bands. The run with the coupling was started with the spins along the layer's normal.", "The remaining notes are on the crystal's structure and ground state.", "The crystal's relaxation began in space group P-3 with 11 atoms in the primitive cell, and ended within 0.03 Å of the higher symmetry of space group P-3m1.", "The magnetic order is undecided, since the lowest states are too close to rank with confidence."]}, "run_times": {"this_property": ["Our DFT code, r²SCAN+rVV10 single point, 3 runs (11 atoms, spin-polarised): from 16 s (81 k-points, cell with vacuum) to 56 s (1,134 k-points) on 16 vCPUs (AMD EPYC), summing to 89 s.", "Our DFT code, r²SCAN+rVV10 single point (11 atoms, 25 k-points, spin-polarised, cell with vacuum): 20 s on 4 vCPUs (AMD EPYC).", "Our DFT code, r²SCAN+rVV10 relaxation in a fixed cell, 3 runs (11 atoms, 81 k-points, spin-polarised, cell with vacuum): from 17 s to 50 s (both of those: 5 steps) on 16 vCPUs, summing to 88 s.", "Our DFT code, r²SCAN+rVV10 single point with band energies, 5 runs (11 atoms, spin-polarised, cell with vacuum): from 9 s (36 k-points, bands at 8 k-points) to 24 s (25 k-points, bands at 50 k-points) on 16 vCPUs (AMD EPYC), summing to 89 s.", "Our DFT code, HSE06 single point with band energies, 2 runs (11 atoms, spin-polarised): 25 s (60 k-points, bands at 1 k-point) and 42 s (16 k-points, bands at 3 k-points, cell with vacuum) on 16 vCPUs (AMD EPYC).", "Our DFT code, r²SCAN+rVV10+SOC single point with band energies, 2 runs (11 atoms, 36 k-points, cell with vacuum): 27 s (bands at 8 k-points) and 29 s (with a search for the band edges over many further k-points) on 16 vCPUs (AMD EPYC).", "Together these used 1.8 vCPU-hours."]}}